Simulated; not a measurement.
{"formula": "Ag2Au9Sb", "space_group": "P4/mmm", "property": "Mössbauer parameters", "of": {"nucleus": "121Sb"}, "method": {"name": "r²SCAN", "program": "dft", "known_error": "In our tests its isomer shifts missed 16 measured ones by 0.5 mm/s on average, and its quadrupole couplings missed 83 measured ones of various elements, three of them Sb's, by 10% in the median."}, "notes": ["The parameters are for atoms at rest. Velocities are for the γ ray of 37.13 keV. The coupling is eQVzz, for the ground level's tabulated quadrupole moment Q of −543 mb (Stone, IAEA, INDC(NDS)-0833, 2021).", "The isomer shift is against InSb, from the density at the nucleus by a straight line that is fitted to the measured shifts of 16 sites. In our tests that line put InSb itself at +0.47 mm/s, and not at zero. How well it ranks similar crystals hasn't been tested.", "Spin–orbit coupling is left out, which can move the gradients at and beside Au and Sb. In our tests it moved some heavy elements' by next to nothing, and Bi's in Bi₂Se₃ by over half."], "caution": "Some of these results are doubtful; see the notes after them.", "structure": {"cell": {"a": 4.157, "c": 12.581}, "sites": [["Ag", "2g", 0, 0, 0.339], ["Au", "1c", 0.5, 0.5, 0], ["Au", "2e", 0, 0.5, 0.5], ["Au", "2h", 0.5, 0.5, 0.3396], ["Au", "4i", 0, 0.5, 0.1775], ["Sb", "1a", 0, 0, 0]], "relaxed_in": "r²SCAN", "starting_structure": "a calculated one from the Alexandria database"}, "values": {"sites": {"Sb": {"isomer_shift_mm_per_s": -3.51, "quadrupole_coupling_mm_per_s": -3.58, "Vzz_1e21_V_per_m2": 8.17, "asymmetry": 0, "Vzz_axis": "along c"}}}, "ground_state": {"method": "r²SCAN", "program": "dft", "energy_above_hull_meV_per_atom": 52, "magnetic_order": "none"}, "notes_on_the_results": {"notes": ["At Sb, a coarser mesh of k-points changes the quadrupole coupling by 0.24 mm/s.", "By Löwdin's projections, Sb's valence shell holds 1.89 s and 3.52 p electrons, of which the p orbital along the axis of Vzz holds 1.14 electrons, and the two across it 1.19 each on average. These counts move charge from anions to cations, so they compare only between sites with like neighbours, and to about 0.03 electron. In our tests an imbalance of under 0.2 electron followed the gradient poorly. In a few test crystals an s electron was worth about −19 mm/s of shift, and a p electron +1."]}, "run_times": {"this_property": ["r²SCAN single point with electric field gradients (12 atoms, 864 k-points): 19 s on 16 vCPUs (Intel Xeon).", "r²SCAN single point with electric field gradients (12 atoms, 392 k-points): 37 s on 4 vCPUs (Intel Xeon).", "r²SCAN single point (12 atoms, 392 k-points): 57 s on 4 vCPUs (Intel Xeon).", "Together these used 11 vCPU-minutes."]}}